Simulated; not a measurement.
{"formula": "TaO2", "space_group": "I4_1/a", "property": "Bader charges", "method": {"name": "r²SCAN, with Bader's analysis of the density", "program": "our DFT code", "known_error": "In our tests on over 100 crystals, our DFT code's and VASP's mean charges of an element differed by 0.01 e in the median, and by about 0.3 e at most, in perchlorates, where our DFT code's match a calculation with all the electrons."}, "notes": ["Sites are numbered by element in the order of the structure's list, and are given only where an element's atoms differ by 0.05 e or more.", "A Bader charge is not an oxidation state: in a salt it's usually smaller, and in an alloy it also counts how the atoms share the space.", "Our own script averages the atoms' charges, and gives any maximum of the density on a bond between two like atoms of a non-metal or metalloid to those atoms.", "The values leave out spin–orbit coupling."], "values": {"mean_charges_e": {"Ta": 2.57, "O": -1.28}, "charges_of_unlike_sites_e": {"Ta1": 2.61, "Ta2": 2.53}, "mean_basin_volumes_Å3": {"Ta": 10.3, "O": 12.4}}, "structure": {"origin_choice": 2, "cell": {"a": 13.748, "c": 5.946}, "sites": [["Ta", "16f", 0.1152, 0.1244, 0.4745], ["Ta", "16f", 0.1252, 0.3834, 0.2236], ["O", "16f", 0.0121, 0.3742, 0.9901], ["O", "16f", 0.0263, 0.3756, 0.503], ["O", "16f", 0.1249, 0.0246, 0.7488], ["O", "16f", 0.125, 0.012, 0.2574]], "relaxed_in": "r²SCAN", "starting_structure": "a calculated one from the Open Quantum Materials Database"}, "ground_state": {"method": "r²SCAN", "program": "our DFT code", "energy_above_hull_meV_per_atom": 44, "magnetic_order": "none"}, "notes_on_the_results": {"notes": ["The remaining notes are on the crystal's structure and ground state.", "At its size, the gap in r²SCAN is typically 20 to 40% too narrow, by our tests, and can be under half the real one."]}, "run_times": {"this_property": ["Our DFT code, r²SCAN single point with Bader charges (48 atoms, 81 k-points): 28 s on 16 vCPUs (AMD EPYC)."]}}